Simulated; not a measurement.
{"formula": "CsPuF4", "space_group": "Pnma", "property": "orbital make-up of the electronic states", "method": {"name": "r²SCAN+U (U = 1 eV on Pu), with Löwdin's projections of the states", "program": "dft", "known_error": "We haven't tested it with a U on an f shell, and without a U another choice of orbitals often changes a share by 10 to 60% of itself, and typically moves a centre by 0.1 eV, or by 0.3 for an early metal's d and 0.7 for a metal's p."}, "notes": ["The DFT code projects the states on free atoms' orbitals, made orthogonal by Löwdin's method, and our own script averages over energy, so counts and shares are approximate.", "A shell's centre is the mean energy of the middle 80% of its filled states, over all its element's atoms, and its marks are the means around their 10% and 90% points. Its count includes its share of the bonds, so a formally empty shell has one too.", "What a shell has below the lowest energy that is counted, as in the 2s bands of N, O and F, is left out, so its count can be short.", "Energies are from the valence-band top, and states are counted down to −12 eV, or −17 for Cs 5p. A shell may have gaps between its marks, so its centre is a mean and needn't be a level. Weight in a distant band can pull a mark far out, and the centre too.", "The U lowers the filled states of the shell that it acts on and raises the empty ones, so these figures depend on its size.", "In reality the 5f states of Pu are much changed by spin–orbit coupling and by correlation, which are left out, so their figures are only a rough guide.", "The shares of the highest filled and the lowest empty state are means over any states that are degenerate with them. Those within 0.3 eV can differ, since a flatter band nearby can outweigh that state.", "The rest of the states lies in shells that aren't named, such as most elements' outer s, or in no orbital, as between the atoms. Most metals' empty p shells aren't projected on, so their neighbours' counts and shares take in part of that weight.", "The empty d shell of Cs isn't projected on, so the other atoms' shares take in part of that weight.", "The d shell of Pu is wide enough to take in part of the neighbours' states, so its weight in the filled states can be too high.", "These states are calculated without spin–orbit coupling, which would split Cs 5p.", "The remaining notes are on the crystal's structure and ground state.", "r²SCAN+U can choose the wrong magnetic order, or give one to a crystal that really has none."], "caution": "The crystal's structure or ground state is in some doubt; see the notes after the results.", "values": {"filled_shells": {"Cs 5p": {"electrons_per_atom": 5.9, "centre_eV": -8.61, "lower_mark_eV": -9.2, "upper_mark_eV": -6.8}, "Pu 6d": {"electrons_per_atom": 0.9, "centre_eV": -6.06, "lower_mark_eV": -7.4, "upper_mark_eV": -4.7}, "Pu 5f": {"electrons_per_atom": 5.1, "centre_eV": -0.91, "lower_mark_eV": -2.8, "upper_mark_eV": 0.0}, "F 2p": {"electrons_per_atom": 5.6, "centre_eV": -5.22, "lower_mark_eV": -6.5, "upper_mark_eV": -4.4}}, "shares_within_0.3_eV_of_the_valence_band_top_percent": {"Pu 5f": 95, "F 2p": 3, "Pu 6d": 1, "the rest": 1}, "shares_within_0.3_eV_of_the_conduction_band_bottom_percent": {"Pu 5f": 95, "F 2p": 3, "Pu 6d": 1, "the rest": 1}, "shares_of_the_highest_filled_state_percent": {"Pu 5f": 95, "F 2p": 4, "Pu 6d": 1, "the rest": 1}, "shares_of_the_lowest_empty_state_percent": {"Pu 5f": 96, "F 2p": 3, "the rest": 2}, "other_spins_edge_below_the_valence_band_top_eV": 4.16, "other_spins_edge_above_the_conduction_band_bottom_eV": 1.6, "top_and_bottom_have_opposite_spins": false}, "structure": {"cell": {"a": 6.605, "b": 3.831, "c": 16.712}, "sites": [["Cs", "4c", 0.2281, 0.25, 0.1954], ["Pu", "4c", 0.2524, 0.25, 0.945], ["F", "4c", 0.1096, 0.25, 0.8206], ["F", "4c", 0.1145, 0.25, 0.3793], ["F", "4c", 0.1299, 0.25, 0.5388], ["F", "4c", 0.482, 0.25, 0.4491]], "relaxed_in": "r²SCAN+U (U = 1 eV on Pu)", "starting_structure": "a calculated one from the Alexandria database"}, "ground_state": {"method": "r²SCAN+U", "program": "dft", "energy_above_hull_meV_per_atom": 13, "magnetic_order": "ferromagnetic", "kind_of_order_is_decided_in_this_method": false}, "notes_on_the_results": {"notes": ["The highest energy at which Cs 5p holds most of the states is −7.79 eV, and the next band begins 0.90 eV above that.", "The remaining notes are on the crystal's structure and ground state.", "The ground state's moments on plutonium are the spins alone, without the orbital moments that spin–orbit coupling brings. The real moments on plutonium, and their order, may be quite different, or they may vanish.", "The magnetic order is undecided, since the lowest states are too close to rank with confidence.", "The electrons with a U may settle in several states, and this is the lowest that a search found in this cell."]}, "run_times": {"this_property": ["r²SCAN+U single point with density of states (24 atoms, 84 k-points, 540-point k-mesh for the density of states, spin-polarised): 88 s on 16 vCPUs (AMD EPYC)."]}}